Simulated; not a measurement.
{"formula": "ReO2F3", "space_group": "P2_1/c", "property": "Bader charges", "method": {"name": "r²SCAN+rVV10, with Bader's analysis of the density", "program": "our DFT code", "known_error": "In our tests on over 100 crystals, our DFT code's and VASP's mean charges of an element differed by 0.01 e in the median, and by about 0.3 e at most, in perchlorates, where our DFT code's match a calculation with all the electrons."}, "notes": ["Sites are numbered by element in the order of the structure's list, and are given only where an element's atoms differ by 0.05 e or more.", "A Bader charge is not an oxidation state: in a salt it's usually smaller, and in an alloy it also counts how the atoms share the space.", "Our own script averages the atoms' charges, and gives any maximum of the density on a bond between two like atoms of a non-metal or metalloid to those atoms.", "The values leave out spin–orbit coupling.", "The remaining notes are on the crystal's structure and ground state.", "The gap of a halide in r²SCAN+rVV10 is typically 25 to 35% too narrow, by our tests.", "With spin–orbit coupling a gap in r²SCAN+rVV10 is usually too narrow, so it needn't be nearer the real one than the gap without."], "structure": {"cell": {"a": 5.363, "b": 4.817, "c": 12.336, "beta": 99.04}, "sites": [["Re", "4e", 0.1813, 0.2208, 0.3682], ["O", "4e", 0.2444, 0.0882, 0.9826], ["O", "4e", 0.3432, 0.5716, 0.9024], ["F", "4e", 0.0445, 0.0408, 0.2125], ["F", "4e", 0.1332, 0.6002, 0.1098], ["F", "4e", 0.4038, 0.1199, 0.7883]], "relaxed_in": "r²SCAN+rVV10", "starting_structure": "a calculated one from the Materials Project"}, "values": {"mean_charges_e": {"Re": 3.19, "O": -0.67, "F": -0.62}, "charges_of_unlike_sites_e": {"F1": -0.72, "F2": -0.58, "F3": -0.55}, "mean_basin_volumes_Å3": {"Re": 9.0, "O": 14.8, "F": 13.4}}, "ground_state": {"method": "r²SCAN+rVV10", "program": "our DFT code", "energy_above_hull_meV_per_atom": 0, "magnetic_order": "none"}, "run_times": {"this_property": ["Our DFT code, r²SCAN+rVV10 single point with Bader charges (24 atoms, 120 k-points): 25 s on 16 vCPUs (Intel Xeon)."]}}